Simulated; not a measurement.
{"formula": "Mg3PdCu2In3", "space_group": "P-62m", "property": "plasma frequency and Fermi velocity", "method": {"name": "r²SCAN", "program": "The DFT code and BoltzTraP2 26.3.1", "known_error": "In our tests on 28 metals, its plasma frequencies missed the measured ones by 13% in the median and were mostly too high, most of all in the magnets Fe and FeSn, at 1.7 and 2.6 times the measured."}, "notes": ["BoltzTraP2 interpolated the bands from 1769 irreducible k-points. The sums over the Fermi surface are at 300 K, without spin–orbit coupling. The plasma frequency is Drude's, unscreened. All electrons are taken to have one mean free path λ, which isn't calculated. Correlations that make electrons heavier are left out."], "values": {"plasma_frequency_eV": 5.99, "rms_fermi_velocity_1e5_m_per_s": 8.81, "resistivity_times_mean_free_path_1e-16_ohm_m2": 13.0, "lowest_plasma_frequency_eV": 5.87, "highest_plasma_frequency_eV": 6.23, "resistivity_times_mean_free_path_along_best_axis_1e-16_ohm_m2": 12.0, "resistivity_times_mean_free_path_along_worst_axis_1e-16_ohm_m2": 13.6}, "structure": {"cell": {"a": 7.681, "c": 3.201}, "sites": [["Mg", "3f", 0.279, 0, 0], ["Pd", "1b", 0, 0, 0.5], ["Cu", "2c", "1/3", "2/3", 0], ["In", "3g", 0.6202, 0, 0.5]], "relaxed_in": "r²SCAN", "starting_structure": "a calculated one from the Alexandria database"}, "ground_state": {"method": "r²SCAN", "program": "dft", "energy_above_hull_meV_per_atom": 65, "magnetic_order": "none"}, "notes_on_the_results": {"notes": ["The plasma frequency is 5.87 eV in the ab plane and 6.23 along c, with a root mean square of 5.99. On their own k-mesh, these sums have 0.32 states per eV and atom at the Fermi level.", "The resistivity times λ is 13.6 × 10⁻¹⁶ Ω m² in the ab plane and 12.0 along c, with a harmonic mean of 13.0."]}, "run_times": {"this_property": ["r²SCAN single point with band energies, 2 runs (9 atoms, 300 k-points): 25 s (bands at 56 k-points) and 30 s (bands at 132 k-points) on 4 vCPUs (AMD EPYC).", "r²SCAN single point with band energies, 8 runs (9 atoms, 300 k-points): from 16 s (bands at 285 k-points) to 37 s (bands at 885 k-points) on 16 vCPUs (AMD EPYC), summing to 3.0 min.", "BoltzTraP2, band interpolation and Boltzmann transport, 5 runs (9 atoms, 6 bands): from 15 s (56 irreducible k-points) to 34 s (1,769 irreducible k-points) on 4 vCPUs (AMD EPYC), summing to 1.8 min.", "Together these used 59 vCPU-minutes."]}}